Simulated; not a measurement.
{"formula": "CaYMg2", "space_group": "P4/mmm", "property": "optical response and colour of a metal", "method": {"name": "r²SCAN", "program": "dft", "known_error": "In our tests on 21 metals, its reflectance near 633 nm missed the measured one by 4 percentage points in the median, but by 19 to 28 in copper, TiN and AuAl₂, and in an earlier test by 38 in VN."}, "notes": ["The spectrum is that of independent particles, without local fields or spin–orbit coupling. The free electrons' damping isn't calculated, but taken as 0.1 eV. The transitions between bands are smeared by 0.1 eV, and their lifetimes, which would smooth peaks and dips, are left out.", "A reflectance is a flat surface's at normal incidence, and the colour is that of its mirror reflection in daylight. They and ε are means over polarisations. The film is free-standing and has that mean ε, and the sunlight is AM1.5G. The sphere is far smaller than the wavelength, and a value for a range is a mean over photon energy. The dip is the lowest clear local minimum from 390 to 750 nm, and its place is only rough.", "These are the figures of the magnetic order that is given, and can change much with that order. The plasma energy and colour can be far off if the moments are false.", "The lowest plasmon is taken as the first energy at which ε₁ rises through zero with an ε₂ under 2, or under 5 if that zero is sharp. The strongest peak of energy loss can lie far higher. Over 8 eV ε₁ often grazes zero, so the plasmon can be many eV wide, and another zero could have counted. Its energy hasn't been tested against measurement."], "caution": "The crystal's structure or ground state is in some doubt; see the notes after the results.", "values": {"unscreened_plasma_energy_of_free_electrons_eV": 4.16, "least_unscreened_plasma_energy_over_polarisations_eV": 3.71, "polarisation_of_plasmon_and_onset": "across c", "lowest_plasmon_eV": 10.67, "interband_onset_eV": null, "reflectance_percent": {"450 nm": 51, "550 nm": 49, "633 nm": 51, "650 nm": 53}, "permittivity_at_633_nm": {"ε1": -3.4, "ε2": 11}, "dip_in_reflectance": {"wavelength_nm": 600, "reflectance_percent": 49}, "interband_ε2": {"0.5 eV": 54, "0.75 eV": 40, "1 eV": 22, "1.25 eV": 14, "1.5 eV": 15, "2 eV": 10, "3 eV": 9.1, "5 eV": 3.5}, "plasmonic_quality_−ε1/ε2_at_633_nm": 0.32, "colour_CIELAB": {"L*": 76, "a*": 1, "b*": -2, "C*": 2}, "sunlight_absorbed_by_an_opaque_piece_percent": 40, "daylight_through_a_10_nm_film_percent": 37, "width_of_hyperbolic_range_eV": 0.0, "absorption_of_a_small_sphere_in_water_um2_per_um3": {"400 to 700 nm": 25, "700 to 1350 nm": 8.1}, "mean_interband_ε2_from_800_to_2500_nm": 27}, "structure": {"cell": {"a": 3.894, "c": 7.761}, "sites": [["Ca", "1a", 0, 0, 0], ["Y", "1b", 0, 0, 0.5], ["Mg", "2h", 0.5, 0.5, 0.2648]], "relaxed_in": "r²SCAN", "starting_structure": "a calculated one from the Alexandria database"}, "ground_state": {"method": "r²SCAN", "program": "dft", "energy_above_hull_meV_per_atom": 13, "magnetic_order": "ferromagnetic", "kind_of_order_is_decided_in_this_method": false}, "notes_on_the_results": {"notes": ["The free electrons' plasma energy is 4.16 eV (4.4 across c and 3.7 along c). The plasmon is given for light polarised across c, where the crystal conducts best. With the transitions between bands, the lowest plasmon lies at 10.67 eV, where that polarisation's ε₁ rises through zero and ε₂, with the free electrons' part, is 0.15.", "Up to 8 eV, the mean ε₂ of the transitions between bands has local peaks of 54 at 0.5 eV and 4.5 at 5.7 eV. For light polarised across c, the ε₂ of the transitions between bands is already over 1 at 0.3 eV, the lowest energy that is looked at, so no onset is given. A clear window, in which it stays under 1 just above the plasmon, is looked for only where the plasmon lies under 5 eV.", "Between 0.5 and 5 eV, a small sphere of it in water absorbs with its most prominent peak at 4.18 eV, where its cross-section for each volume is 143 μm² per μm³ and ε is −3.1 + 2.9i for the polarisation that absorbs most. The sphere's plasmon needs ε₁ near −3.5 and a small ε₂.", "From 5.06 eV to 5.26 eV, ε₁ is negative for one polarisation and positive for another. But to count as hyperbolic it has to be larger in size than ε₂ in both, and no such range is 0.05 eV wide. Within that stretch it comes nearest at 5.16 eV, where ε is −1.1 + 4.0i across c and 0.22 + 3.3i along c.", "The remaining notes are on the crystal's structure and ground state.", "The magnetic order is undecided, since the lowest states are too close to rank with confidence. DFT often gives a metal weak moments that the real one lacks, so this one's may not be real."]}, "run_times": {"this_property": ["r²SCAN single point with independent-particle optics (4 atoms, 1,728 k-points, 66 bands, k·p interpolation between the k-points, spin-polarised): 84 s on 4 vCPUs (AMD EPYC)."]}}